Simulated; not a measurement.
{"material": "ZrNi₃ on F-terminated diamond(111)", "family": "contacts to diamond", "design": {"semiconductor": "diamond", "face": "(111)", "contact": "ZrNi3", "termination": "F"}, "name": "ZrNi₃ on F-terminated diamond(111)", "semiconductor": "diamond", "semiconductor_face": "(111)", "contact": "ZrNi3", "contact_structure": "relaxed from COD 1523228", "contact_space_group": "P6_3/mmc", "spin": "none, so any magnetic order is left out", "terminating_element": "F", "segregated_element": null, "method": "Periodic cells of alternating semiconductor and contact, each with two interfaces and its own orientation of the contact, which takes the strain. The learned potential PET-MAD chose each cell's endings and arrangement. Our DFT code then relaxed all but the semiconductor's middle in r²SCAN (PAW, 480 eV). A barrier joins r²SCAN's Fermi level to the bulk's HSE06 band edges through the electrostatic potential in that middle, with spin–orbit coupling in the valence edge. It and the interface energy are means of the cell's two interfaces. The interface energy is against the bulk semiconductor and the strained contact, whose strain energy is the learned potential's, at the chemical potentials given, which are in the middle of any range that is left free, and against the pure element for any added atoms. That with no reservoir has each cell at the potentials that favour it least, of those that the two crystals allow. A relaxation has settled once its forces are under 0.12 eV/Å and the next step promises under 0.03 eV, or once they are under 0.35 eV/Å and two steps have gained under 0.03 eV.", "check_against_measurements": {"summary": "This method failed its comparison with measurements on such contacts. Against published hole barriers of 38 contacts on bare or terminated diamond, it was 0.62 eV off (root mean square), and 0.31 eV too high on average. The difference between two contacts or terminations was 0.66 eV off, which ties with the 0.67 eV of predicting none. Compounds and interface energies are unchecked. That comparison came before terminated faces were made to keep their order, and a rerun of most of those cases was no better. The calculated gap is 5.30 eV, against a measured 5.47 (as quoted by Baumann and Nemanich, Journal of Applied Physics 83, 2072, 1998). So these values are this method's, and aren't known to be a real contact's.", "properties": {}}, "notes": ["the interface energy includes the added atoms' binding, against their own gas or crystal, so it can be negative", "every interface is clean and at 0 K; the search lets the outer 3 to 4 Å of each crystal mix, which for a reactive metal can take up most or all of the contact, as that may be only 11 Å thick", "the search is short and can miss the lowest arrangement, and the barriers have no image lowering or band bending", "the k-mesh is shifted to leave out the zone's centre, so states at a band's very edge aren't sampled; a negative barrier means that the Fermi level lies in the band, and its size is rough", "VASP supplied the band edges' small steps from the k-mesh to the true extrema, and the spin–orbit shift", "each face has one terminating atom for each of its outer atoms, and the search favoured arrangements that keep that layer on it under the contact"], "caution": "Some of these results are doubtful; see the notes after them.", "electron_barrier_eV": 0.31, "hole_barrier_eV": 4.99, "hse06_band_gap_eV": 5.3, "interface_energy_J_per_m2": -3.41, "interface_energy_with_no_reservoir_J_per_m2": -3.03, "values_are": "means over the cells", "cells_without_a_result": 0, "barrier_standard_error_eV": 0.16, "barrier_standard_error_is": "from the 0.23 eV by which such a contact's cells usually scatter", "chemical_potentials_against_the_elements_eV": {"C": 0.0, "Zr": -0.89, "Ni": -0.3}, "cells": [{"contact_face": "(10-10)", "contact_strains_percent": [2.2, -4.4], "area_angstrom2": 22.0, "formula": "C80F8Ni13Zr6", "electron_barrier_eV": 0.31, "hole_barrier_eV": 4.98, "interface_energy_J_per_m2": -3.46, "rough_electron_barriers_at_the_semiconductors_upper_and_lower_faces_from_the_field_in_its_middle_eV": [0.07, 0.55], "k_mesh": [6, 6, 1], "largest_force_eV_per_angstrom": 0.161, "relaxation_settled": true, "thickest_mixed_layer_angstrom": 0.0, "contact_atoms": 19, "contact_atoms_over_3.6_angstrom_from_the_semiconductors": 19, "structure_from_the_learned_potential": {"lattice_angstrom": [[0.0, 4.361, 0.0], [-5.035, 0.0, 0.0], [1.244, 0.4, 36.433]], "species": ["Ni", "Ni", "Ni", "Zr", "Ni", "Zr", "F", "F", "F", "F", "C", "C", "C", "C", "C", "C", "C", "C", "C", "C", "C", "C", "C", "C", "C", "C", "C", "C", "C", "C", "C", "C", "C", "C", "C", "C", "C", "C", "C", "C", "C", "C", "C", "C", "C", "C", "C", "C", "C", "C", "C", "C", "C", "C", "C", "C", "C", "C", "C", "C", "C", "C", "C", "C", "C", "C", "C", "C", "C", "C", "C", "C", "C", "C", "C", "C", "C", "C", "C", "C", "C", "C", "C", "C", "C", "C", "C", "C", "C", "C", "F", "F", "F", "F", "Zr", "Zr", "Ni", "Ni", "Ni", "Ni", "Ni", "Ni", "Zr", "Zr", "Ni", "Ni", "Ni"], "cartesian_positions_angstrom": [[-3.704, 1.022, -16.373], [-1.344, 1.022, -16.374], [-2.524, 3.236, -15.655], [-0.007, 3.172, -15.529], [-0.006, 0.954, -14.27], [-2.524, 1.098, -14.023], [-3.772, 2.192, -11.913], [-5.026, 0.004, -11.912], [-2.511, 4.34, -11.916], [-1.25, 2.196, -11.917], [0.007, -0.001, -10.506], [-1.255, 2.179, -10.505], [-3.771, 2.187, -10.507], [-2.516, 0.004, -10.494], [-5.031, 2.906, -10.028], [-3.773, 0.735, -10.029], [-1.251, 0.723, -10.024], [-2.514, 2.908, -10.026], [-5.028, 2.908, -8.474], [-3.772, 0.727, -8.475], [-1.254, 0.724, -8.471], [-2.512, 2.911, -8.471], [-5.03, 1.454, -7.963], [-3.771, 3.633, -7.962], [-2.513, 1.453, -7.961], [-1.252, 3.632, -7.96], [-2.514, 1.454, -6.42], [-5.03, 1.452, -6.42], [-3.772, 3.636, -6.419], [-1.253, 3.634, -6.417], [-3.772, 2.182, -5.908], [0.005, 4.361, -5.906], [-2.514, -0.0, -5.908], [-1.255, 2.18, -5.908], [-3.774, 2.182, -4.364], [-5.034, 4.362, -4.361], [-1.256, 2.181, -4.362], [-2.515, 4.361, -4.364], [-3.774, 0.728, -3.855], [0.004, 2.91, -3.854], [-1.256, 0.726, -3.852], [-2.516, 2.909, -3.853], [-3.777, 0.727, -2.313], [0.0, 2.907, -2.313], [-1.259, 0.727, -2.313], [-2.518, 2.907, -2.313], [-2.518, 1.454, -1.799], [-3.777, 3.634, -1.799], [0.0, 1.454, -1.799], [-1.259, 3.634, -1.799], [-2.518, 1.454, -0.257], [-3.777, 3.634, -0.257], [0.0, 1.454, -0.257], [-1.259, 3.634, -0.257], [-1.259, 2.18, 0.257], [-2.518, 4.361, 0.257], [-3.777, 2.18, 0.257], [0.0, 4.361, 0.257], [-1.259, 2.18, 1.799], [-2.518, 4.361, 1.799], [-3.777, 2.18, 1.799], [0.0, 4.361, 1.799], [0.0, 2.907, 2.313], [-1.259, 0.727, 2.313], [-2.518, 2.907, 2.313], [-3.777, 0.727, 2.313], [-0.002, 2.908, 3.847], [-1.264, 0.731, 3.858], [-2.521, 2.904, 3.854], [-3.778, 0.731, 3.856], [-3.779, 3.634, 4.361], [-0.003, 1.458, 4.365], [-1.262, 3.634, 4.365], [-2.521, 1.456, 4.367], [-0.002, 1.456, 5.914], [-3.778, 3.632, 5.913], [-1.261, 3.634, 5.914], [-2.52, 1.458, 5.914], [-3.779, 2.181, 6.429], [-1.259, 2.179, 6.426], [-0.005, 0.004, 6.425], [-2.516, 0.002, 6.424], [-3.777, 2.179, 7.982], [-0.005, -0.002, 7.982], [-1.26, 2.177, 7.979], [-2.513, 0.002, 7.981], [-3.779, 0.725, 8.448], [-2.515, 2.905, 8.444], [-0.002, 2.901, 8.439], [-1.257, 0.732, 8.471], [-3.784, 0.746, 9.879], [-1.255, 0.73, 9.876], [-2.504, 2.895, 9.877], [-0.014, 2.888, 9.871], [-3.793, 3.617, 11.802], [-1.279, 1.416, 13.169], [-3.798, 1.426, 13.258], [-4.998, 3.6, 13.983], [-2.599, 3.6, 13.986], [-2.59, 1.42, 15.406], [-5.006, 1.421, 15.404], [-3.798, 3.601, 16.142], [-1.279, 3.601, 16.293], [-3.797, 1.419, 17.769], [-1.281, 1.42, 17.912], [-2.482, 3.601, 18.631], [-0.079, 3.6, 18.631]]}, "structure_relaxed_in_r2scan": {"lattice_angstrom": [[0.0, 4.361, 0.0], [-5.035, 0.0, 0.0], [1.256, 0.379, 38.088]], "species": ["Ni", "Ni", "Ni", "Zr", "Ni", "Zr", "F", "F", "F", "F", "C", "C", "C", "C", "C", "C", "C", "C", "C", "C", "C", "C", "C", "C", "C", "C", "C", "C", "C", "C", "C", "C", "C", "C", "C", "C", "C", "C", "C", "C", "C", "C", "C", "C", "C", "C", "C", "C", "C", "C", "C", "C", "C", "C", "C", "C", "C", "C", "C", "C", "C", "C", "C", "C", "C", "C", "C", "C", "C", "C", "C", "C", "C", "C", "C", "C", "C", "C", "C", "C", "C", "C", "C", "C", "C", "C", "C", "C", "C", "C", "F", "F", "F", "F", "Zr", "Zr", "Ni", "Ni", "Ni", "Ni", "Ni", "Ni", "Zr", "Zr", "Ni", "Ni", "Ni"], "cartesian_positions_angstrom": [[-3.718, 1.063, -17.577], [-1.311, 1.063, -17.577], [-2.514, 3.241, -16.918], [0.003, 3.244, -16.658], [0.004, 1.062, -15.298], [-2.514, 1.056, -15.344], [-3.767, 2.177, -11.883], [-5.036, -0.005, -11.886], [-2.525, 4.356, -11.891], [-1.259, 2.176, -11.884], [0.004, -0.004, -10.525], [-1.26, 2.179, -10.522], [-3.776, 2.179, -10.523], [-2.515, -0.003, -10.527], [-5.035, 2.903, -10.022], [-3.772, 0.725, -10.022], [-1.256, 0.723, -10.022], [-2.519, 2.907, -10.021], [-5.034, 2.904, -8.477], [-3.775, 0.724, -8.474], [-1.26, 0.723, -8.475], [-2.517, 2.906, -8.474], [-5.035, 1.451, -7.963], [-3.777, 3.631, -7.962], [-2.517, 1.452, -7.962], [-1.257, 3.63, -7.961], [-2.516, 1.453, -6.421], [-5.035, 1.452, -6.421], [-3.777, 3.633, -6.421], [-1.257, 3.634, -6.42], [-3.776, 2.179, -5.909], [0.001, 4.36, -5.908], [-2.517, -0.002, -5.911], [-1.258, 2.18, -5.91], [-3.776, 2.18, -4.367], [-5.034, 4.361, -4.367], [-1.259, 2.181, -4.369], [-2.517, 4.361, -4.369], [-3.776, 0.727, -3.853], [-0.0, 2.907, -3.855], [-1.258, 0.728, -3.855], [-2.517, 2.908, -3.855], [-3.777, 0.727, -2.313], [0.0, 2.907, -2.313], [-1.259, 0.727, -2.313], [-2.518, 2.907, -2.313], [-2.518, 1.454, -1.799], [-3.777, 3.634, -1.799], [0.0, 1.454, -1.799], [-1.259, 3.634, -1.799], [-2.518, 1.454, -0.257], [-3.777, 3.634, -0.257], [0.0, 1.454, -0.257], [-1.259, 3.634, -0.257], [-1.259, 2.18, 0.257], [-2.518, 4.361, 0.257], [-3.777, 2.18, 0.257], [0.0, 4.361, 0.257], [-1.259, 2.18, 1.799], [-2.518, 4.361, 1.799], [-3.777, 2.18, 1.799], [0.0, 4.361, 1.799], [0.0, 2.907, 2.313], [-1.259, 0.727, 2.313], [-2.518, 2.907, 2.313], [-3.777, 0.727, 2.313], [-0.0, 2.908, 3.856], [-1.258, 0.727, 3.854], [-2.518, 2.907, 3.856], [-3.777, 0.727, 3.854], [-3.776, 3.635, 4.367], [0.0, 1.454, 4.367], [-1.26, 3.635, 4.368], [-2.518, 1.453, 4.368], [0.0, 1.454, 5.91], [-3.774, 3.637, 5.91], [-1.26, 3.636, 5.91], [-2.516, 1.453, 5.911], [-3.775, 2.184, 6.423], [-1.258, 2.183, 6.422], [0.0, 0.0, 6.422], [-2.517, 0.002, 6.427], [-3.776, 2.184, 7.977], [-0.001, 0.004, 7.973], [-1.257, 2.182, 7.979], [-2.517, 0.002, 7.978], [-3.777, 0.729, 8.464], [-2.515, 2.911, 8.471], [0.0, 2.914, 8.468], [-1.259, 0.728, 8.474], [-3.779, 0.731, 9.851], [-1.255, 0.734, 9.851], [-2.512, 2.91, 9.86], [-0.004, 2.915, 9.857], [-3.777, 3.628, 12.326], [-1.259, 1.445, 13.644], [-3.776, 1.446, 13.698], [-4.983, 3.626, 14.426], [-2.57, 3.626, 14.426], [-2.567, 1.445, 15.868], [-4.986, 1.445, 15.868], [-3.776, 3.625, 16.605], [-1.258, 3.625, 16.764], [-3.776, 1.444, 18.213], [-1.258, 1.445, 18.359], [-2.474, 3.625, 19.079], [-0.042, 3.625, 19.079]]}}, {"contact_face": "(11-21)", "contact_strains_percent": [0.4, -4.4], "area_angstrom2": 43.9, "formula": "C160F16Ni32Zr12", "electron_barrier_eV": 0.3, "hole_barrier_eV": 5.0, "interface_energy_J_per_m2": -3.37, "rough_electron_barriers_at_the_semiconductors_upper_and_lower_faces_from_the_field_in_its_middle_eV": [0.35, 0.25], "k_mesh": [4, 4, 1], "largest_force_eV_per_angstrom": 0.291, "relaxation_settled": true, "thickest_mixed_layer_angstrom": 0.0, "contact_atoms": 44, "contact_atoms_over_3.6_angstrom_from_the_semiconductors": 44, "structure_from_the_learned_potential": {"lattice_angstrom": [[-1.259, 6.541, 0.0], [-6.294, -2.18, 0.0], [-1.302, -1.952, 38.034]], "species": ["Ni", "Ni", "Ni", "Zr", "Ni", "Ni", "Ni", "Zr", "Ni", "Zr", "F", "F", "F", "F", "F", "F", "F", "F", "C", "C", "C", "C", "C", "C", "C", "C", "C", "C", "C", "C", "C", "C", "C", "C", "C", "C", "C", "C", "C", "C", "C", "C", "C", "C", "C", "C", "C", "C", "C", "C", "C", "C", "C", "C", "C", "C", "C", "C", "C", "C", "C", "C", "C", "C", "C", "C", "C", "C", "C", "C", "C", "C", "C", "C", "C", "C", "C", "C", "C", "C", "C", "C", "C", "C", "C", "C", "C", "C", "C", "C", "C", "C", "C", "C", "C", "C", "C", "C", "C", "C", "C", "C", "C", "C", "C", "C", "C", "C", "C", "C", "C", "C", "C", "C", "C", "C", "C", "C", "C", "C", "C", "C", "C", "C", "C", "C", "C", "C", "C", "C", "C", "C", "C", "C", "C", "C", "C", "C", "C", "C", "C", "C", "C", "C", "C", "C", "C", "C", "C", "C", "C", "C", "C", "C", "C", "C", "C", "C", "C", "C", "C", "C", "C", "C", "C", "C", "C", "C", "C", "C", "C", "C", "C", "C", "C", "C", "C", "C", "F", "F", "F", "F", "F", "F", "F", "F", "Zr", "Ni", "Zr", "Ni", "Ni", "Ni", "Zr", "Ni", "Ni", "Ni", "Ni", "Ni", "Zr", "Ni", "Ni", "Ni", "Zr", "Ni", "Ni", "Ni", "Zr", "Ni", "Ni", "Ni", "Zr", "Ni", "Ni", "Ni", "Zr", "Ni", "Ni", "Ni", "Zr", "Ni"], "cartesian_positions_angstrom": [[-3.795, 1.903, -14.048], [-5.685, 0.104, -14.013], [-1.272, 6.374, -13.962], [-3.137, 4.505, -13.874], [-3.57, -0.324, -13.062], [-5.397, 3.678, -13.002], [-0.803, 4.092, -13.014], [-1.574, 1.491, -12.777], [-5.512, -1.272, -11.992], [-5.018, 1.423, -11.769], [-3.782, 5.094, -9.849], [-5.035, 2.91, -9.861], [-2.52, 2.906, -9.856], [-1.255, 5.084, -9.862], [-5.017, -1.45, -9.849], [-1.26, 0.73, -9.855], [-3.754, 0.728, -9.85], [-6.291, 0.72, -9.85], [-3.78, 5.088, -8.468], [-1.258, 5.088, -8.47], [-2.518, 2.906, -8.465], [-1.266, 0.729, -8.458], [-5.04, -1.454, -8.437], [-5.033, 2.906, -8.443], [-3.779, 0.73, -8.429], [-6.293, 0.726, -8.434], [-3.78, -0.727, -7.967], [-1.259, 3.634, -7.968], [-2.52, 5.814, -7.968], [-2.519, 1.457, -7.964], [-3.774, 3.632, -7.97], [-6.293, 3.633, -7.968], [-5.039, 1.458, -7.961], [-6.297, -0.728, -7.965], [-2.518, 5.814, -6.417], [-1.26, 3.634, -6.418], [-3.776, -0.726, -6.414], [-3.776, 3.635, -6.419], [-6.294, 3.635, -6.418], [-2.521, 1.453, -6.415], [-5.036, 1.456, -6.406], [-6.296, -0.729, -6.416], [-2.519, 4.362, -5.904], [-1.26, 2.178, -5.902], [-1.259, 6.539, -5.907], [-5.034, 4.359, -5.905], [-3.776, 2.184, -5.904], [-5.036, -0.0, -5.902], [-6.296, 2.185, -5.901], [-2.515, 0.001, -5.901], [-2.517, 4.363, -4.362], [-1.26, 2.181, -4.36], [-6.293, 2.182, -4.362], [-3.778, 2.181, -4.36], [-7.552, 4.365, -4.364], [-2.514, 0.002, -4.36], [-5.037, 4.364, -4.365], [-5.037, 0.002, -4.359], [-5.036, -1.452, -3.853], [-6.291, 0.73, -3.85], [-3.774, 5.089, -3.848], [-3.774, 0.725, -3.851], [-5.037, 2.91, -3.846], [-1.259, 5.092, -3.846], [-1.257, 0.726, -3.85], [-2.515, 2.91, -3.847], [-5.036, -1.454, -2.313], [-6.294, 0.727, -2.313], [-3.777, 5.088, -2.313], [-3.777, 0.727, -2.313], [-5.036, 2.907, -2.313], [-1.259, 5.088, -2.313], [-1.259, 0.727, -2.313], [-2.518, 2.907, -2.313], [-3.777, -0.727, -1.799], [-5.036, 1.454, -1.799], [-2.518, 5.814, -1.799], [-2.518, 1.454, -1.799], [-3.777, 3.634, -1.799], [-6.294, 3.634, -1.799], [-6.294, -0.727, -1.799], [-1.259, 3.634, -1.799], [-3.777, -0.727, -0.257], [-5.036, 1.454, -0.257], [-2.518, 5.814, -0.257], [-2.518, 1.454, -0.257], [-3.777, 3.634, -0.257], [-6.294, 3.634, -0.257], [-6.294, -0.727, -0.257], [-1.259, 3.634, -0.257], [-2.518, 0.0, 0.257], [-3.777, 2.18, 0.257], [-6.294, -2.18, 0.257], [-1.259, 2.18, 0.257], [-2.518, 4.361, 0.257], [-5.036, 4.361, 0.257], [-5.036, 0.0, 0.257], [-6.294, 2.18, 0.257], [-2.518, 0.0, 1.799], [-3.777, 2.18, 1.799], [-6.294, -2.18, 1.799], [-1.259, 2.18, 1.799], [-2.518, 4.361, 1.799], [-5.036, 4.361, 1.799], [-5.036, 0.0, 1.799], [-6.294, 2.18, 1.799], [-1.259, 0.727, 2.313], [-2.518, 2.907, 2.313], [-5.036, -1.454, 2.313], [-6.294, 0.727, 2.313], [-1.259, 5.088, 2.313], [-3.777, 5.088, 2.313], [-3.777, 0.727, 2.313], [-5.036, 2.907, 2.313], [-1.256, 0.725, 3.852], [-2.514, 2.904, 3.85], [-5.029, -1.456, 3.852], [-6.292, 0.727, 3.852], [-1.258, 5.085, 3.854], [-3.771, 5.087, 3.848], [-3.772, 0.724, 3.846], [-5.032, 2.904, 3.849], [-3.774, -0.731, 4.362], [-3.774, 3.633, 4.363], [-6.291, -0.73, 4.36], [-2.516, 5.816, 4.363], [-6.291, 3.63, 4.363], [-1.256, 3.629, 4.364], [-2.514, 1.454, 4.363], [-5.033, 1.453, 4.364], [-3.772, -0.73, 5.902], [-6.289, 3.629, 5.901], [-3.771, 3.633, 5.903], [-2.514, 1.452, 5.901], [-1.252, 3.629, 5.903], [-6.29, -0.728, 5.9], [-2.513, 5.812, 5.903], [-5.03, 1.452, 5.904], [-5.031, 4.358, 6.414], [-5.03, -0.002, 6.416], [-6.29, 2.177, 6.413], [-7.548, 4.358, 6.414], [-3.772, 2.18, 6.416], [-2.51, 4.358, 6.412], [-1.256, 2.174, 6.417], [-2.515, -0.001, 6.416], [-5.032, 4.358, 7.952], [-3.767, 2.177, 7.956], [-5.029, 0.0, 7.957], [-2.506, 4.354, 7.954], [-6.291, 2.177, 7.954], [0.003, -0.002, 7.957], [-1.251, 2.173, 7.957], [-2.513, -0.004, 7.956], [-5.03, 2.906, 8.464], [-5.032, -1.456, 8.461], [-3.768, 5.079, 8.456], [-3.771, 0.724, 8.463], [-2.506, 2.901, 8.468], [-1.252, 5.087, 8.467], [-6.291, 0.724, 8.466], [-1.256, 0.721, 8.471], [-3.763, 5.082, 10.011], [-5.027, 2.902, 10.02], [-5.035, -1.459, 10.018], [-3.77, 0.726, 10.016], [-6.292, 0.722, 10.02], [-2.509, 2.901, 10.024], [-1.254, 5.081, 10.025], [-1.255, 0.725, 10.025], [-3.767, -0.733, 10.471], [-6.286, 3.626, 10.491], [-3.769, 3.63, 10.488], [-2.511, 5.814, 10.508], [-5.032, 1.449, 10.507], [-6.291, -0.731, 10.517], [-2.513, 1.449, 10.511], [-1.254, 3.63, 10.526], [-5.024, 1.459, 11.895], [-6.273, -0.739, 11.907], [-1.25, 3.641, 11.909], [-2.518, 5.808, 11.909], [-3.754, -0.724, 11.904], [-6.309, 3.632, 11.92], [-3.763, 3.636, 11.907], [-2.502, 1.447, 11.913], [-5.06, 4.325, 13.819], [-3.307, 0.507, 14.008], [-0.967, -0.103, 14.809], [-4.699, 2.078, 15.025], [-2.987, 3.841, 15.066], [-5.258, -0.458, 15.089], [-6.952, 1.243, 15.91], [-2.531, 1.559, 15.996], [-3.149, -0.89, 16.043], [-6.3, 3.85, 16.069], [-4.714, 0.669, 17.152], [-6.535, -1.109, 17.115], [-4.076, 3.255, 17.249], [-2.11, 5.149, 17.176], [-5.679, 4.951, 18.218], [-6.325, 2.463, 18.276], [-2.47, 0.26, 18.344], [-1.8, 2.861, 18.342], [-1.468, 6.248, 19.328], [-3.278, 4.456, 19.46], [-5.854, 0.125, 19.472], [-3.925, 1.986, 19.588], [-1.178, 3.991, 20.476], [-1.825, 1.524, 20.606], [-5.542, 3.674, 20.594], [-3.636, -0.267, 20.737], [-3.304, 3.117, 21.724], [-5.074, 1.338, 21.788], [-2.631, 5.718, 21.721], [-5.72, -1.154, 21.842], [-2.994, 0.83, 22.888], [-4.862, 4.909, 22.944], [-1.028, 2.725, 22.821], [-6.68, 3.132, 22.911]]}, "structure_relaxed_in_r2scan": {"lattice_angstrom": [[-1.259, 6.541, 0.0], [-6.294, -2.18, 0.0], [-1.291, -1.946, 38.994]], "species": ["Ni", "Ni", "Ni", "Zr", "Ni", "Ni", "Ni", "Zr", "Ni", "Zr", "F", "F", "F", "F", "F", "F", "F", "F", "C", "C", "C", "C", "C", "C", "C", "C", "C", "C", "C", "C", "C", "C", "C", "C", "C", "C", "C", "C", "C", "C", "C", "C", "C", "C", "C", "C", "C", "C", "C", "C", "C", "C", "C", "C", "C", "C", "C", "C", "C", "C", "C", "C", "C", "C", "C", "C", "C", "C", "C", "C", "C", "C", "C", "C", "C", "C", "C", "C", "C", "C", "C", "C", "C", "C", "C", "C", "C", "C", "C", "C", "C", "C", "C", "C", "C", "C", "C", "C", "C", "C", "C", "C", "C", "C", "C", "C", "C", "C", "C", "C", "C", "C", "C", "C", "C", "C", "C", "C", "C", "C", "C", "C", "C", "C", "C", "C", "C", "C", "C", "C", "C", "C", "C", "C", "C", "C", "C", "C", "C", "C", "C", "C", "C", "C", "C", "C", "C", "C", "C", "C", "C", "C", "C", "C", "C", "C", "C", "C", "C", "C", "C", "C", "C", "C", "C", "C", "C", "C", "C", "C", "C", "C", "C", "C", "C", "C", "C", "C", "F", "F", "F", "F", "F", "F", "F", "F", "Zr", "Ni", "Zr", "Ni", "Ni", "Ni", "Zr", "Ni", "Ni", "Ni", "Ni", "Ni", "Zr", "Ni", "Ni", "Ni", "Zr", "Ni", "Ni", "Ni", "Zr", "Ni", "Ni", "Ni", "Zr", "Ni", "Ni", "Ni", "Zr", "Ni", "Ni", "Ni", "Zr", "Ni"], "cartesian_positions_angstrom": [[-3.784, 1.914, -14.645], [-5.638, 0.14, -14.619], [-1.238, 6.362, -14.536], [-3.129, 4.497, -14.476], [-3.519, -0.3, -13.593], [-5.389, 3.686, -13.473], [-0.795, 4.127, -13.515], [-1.546, 1.462, -13.463], [-5.491, -1.167, -12.606], [-4.97, 1.377, -12.395], [-3.779, 5.088, -9.83], [-5.041, 2.913, -9.843], [-2.508, 2.901, -9.834], [-1.25, 5.077, -9.836], [-5.022, -1.461, -9.837], [-1.262, 0.728, -9.832], [-3.757, 0.725, -9.844], [-6.301, 0.73, -9.84], [-3.775, 5.087, -8.473], [-1.256, 5.086, -8.476], [-2.516, 2.906, -8.469], [-1.256, 0.727, -8.47], [-5.033, -1.453, -8.47], [-5.033, 2.908, -8.466], [-3.775, 0.728, -8.464], [-6.291, 0.727, -8.462], [-3.776, -0.725, -7.971], [-1.256, 3.632, -7.97], [-2.515, 5.814, -7.97], [-2.516, 1.452, -7.97], [-3.774, 3.634, -7.967], [-6.292, 3.634, -7.973], [-5.032, 1.454, -7.97], [-6.291, -0.726, -7.967], [-2.516, 5.814, -6.422], [-1.257, 3.634, -6.421], [-3.774, -0.727, -6.423], [-3.774, 3.634, -6.418], [-6.292, 3.633, -6.423], [-2.516, 1.453, -6.422], [-5.031, 1.454, -6.42], [-6.292, -0.728, -6.419], [-2.515, 4.361, -5.908], [-1.257, 2.18, -5.909], [-1.257, 6.539, -5.909], [-5.034, 4.361, -5.908], [-3.772, 2.18, -5.907], [-5.033, -0.001, -5.909], [-6.292, 2.179, -5.908], [-2.517, -0.0, -5.909], [-2.516, 4.361, -4.366], [-1.258, 2.18, -4.368], [-6.293, 2.179, -4.366], [-3.776, 2.181, -4.367], [-7.552, 4.36, -4.367], [-2.517, -0.0, -4.368], [-5.034, 4.362, -4.366], [-5.034, -0.001, -4.368], [-5.035, -1.454, -3.854], [-6.292, 0.725, -3.854], [-3.775, 5.088, -3.854], [-3.776, 0.727, -3.855], [-5.034, 2.908, -3.854], [-1.256, 5.088, -3.854], [-1.258, 0.726, -3.854], [-2.517, 2.906, -3.855], [-5.036, -1.454, -2.313], [-6.294, 0.727, -2.313], [-3.777, 5.088, -2.313], [-3.777, 0.727, -2.313], [-5.036, 2.907, -2.313], [-1.259, 5.088, -2.313], [-1.259, 0.727, -2.313], [-2.518, 2.907, -2.313], [-3.777, -0.727, -1.799], [-5.036, 1.454, -1.799], [-2.518, 5.814, -1.799], [-2.518, 1.454, -1.799], [-3.777, 3.634, -1.799], [-6.294, 3.634, -1.799], [-6.294, -0.727, -1.799], [-1.259, 3.634, -1.799], [-3.777, -0.727, -0.257], [-5.036, 1.454, -0.257], [-2.518, 5.814, -0.257], [-2.518, 1.454, -0.257], [-3.777, 3.634, -0.257], [-6.294, 3.634, -0.257], [-6.294, -0.727, -0.257], [-1.259, 3.634, -0.257], [-2.518, 0.0, 0.257], [-3.777, 2.18, 0.257], [-6.294, -2.18, 0.257], [-1.259, 2.18, 0.257], [-2.518, 4.361, 0.257], [-5.036, 4.361, 0.257], [-5.036, 0.0, 0.257], [-6.294, 2.18, 0.257], [-2.518, 0.0, 1.799], [-3.777, 2.18, 1.799], [-6.294, -2.18, 1.799], [-1.259, 2.18, 1.799], [-2.518, 4.361, 1.799], [-5.036, 4.361, 1.799], [-5.036, 0.0, 1.799], [-6.294, 2.18, 1.799], [-1.259, 0.727, 2.313], [-2.518, 2.907, 2.313], [-5.036, -1.454, 2.313], [-6.294, 0.727, 2.313], [-1.259, 5.088, 2.313], [-3.777, 5.088, 2.313], [-3.777, 0.727, 2.313], [-5.036, 2.907, 2.313], [-1.26, 0.727, 3.853], [-2.52, 2.908, 3.853], [-5.037, -1.454, 3.852], [-6.295, 0.727, 3.852], [-1.26, 5.087, 3.852], [-3.778, 5.088, 3.852], [-3.779, 0.727, 3.853], [-5.038, 2.907, 3.852], [-3.779, -0.728, 4.363], [-3.78, 3.635, 4.365], [-6.295, -0.726, 4.366], [-2.52, 5.814, 4.364], [-6.296, 3.635, 4.363], [-1.26, 3.634, 4.365], [-2.52, 1.454, 4.363], [-5.037, 1.454, 4.366], [-3.78, -0.725, 5.903], [-6.298, 3.635, 5.903], [-3.779, 3.636, 5.905], [-2.522, 1.455, 5.902], [-1.262, 3.634, 5.904], [-6.299, -0.725, 5.906], [-2.522, 5.815, 5.904], [-5.039, 1.455, 5.906], [-5.039, 4.362, 6.416], [-5.039, 0.002, 6.415], [-6.298, 2.182, 6.416], [-7.558, 4.361, 6.415], [-3.78, 2.182, 6.416], [-2.52, 4.362, 6.416], [-1.264, 2.181, 6.416], [-2.521, 0.002, 6.416], [-5.04, 4.363, 7.958], [-3.783, 2.184, 7.955], [-5.041, 0.002, 7.955], [-2.522, 4.362, 7.956], [-6.299, 2.184, 7.957], [-0.005, 0.001, 7.955], [-1.265, 2.182, 7.955], [-2.524, -0.0, 7.956], [-5.04, 2.91, 8.468], [-5.041, -1.452, 8.465], [-3.78, 5.088, 8.466], [-3.782, 0.731, 8.466], [-2.524, 2.91, 8.466], [-1.265, 5.089, 8.468], [-6.3, 0.729, 8.466], [-1.265, 0.728, 8.467], [-3.784, 5.089, 10.017], [-5.044, 2.911, 10.018], [-5.035, -1.452, 10.016], [-3.783, 0.725, 10.014], [-6.3, 0.729, 10.012], [-2.526, 2.91, 10.014], [-1.263, 5.091, 10.016], [-1.266, 0.729, 10.015], [-3.781, -0.725, 10.5], [-6.3, 3.637, 10.51], [-3.785, 3.637, 10.507], [-2.524, 5.816, 10.513], [-5.043, 1.456, 10.518], [-6.299, -0.725, 10.516], [-2.526, 1.456, 10.518], [-1.266, 3.637, 10.518], [-5.044, 1.457, 11.881], [-6.295, -0.728, 11.88], [-1.264, 3.635, 11.877], [-2.529, 5.814, 11.878], [-3.78, -0.718, 11.881], [-6.314, 3.635, 11.89], [-3.78, 3.631, 11.882], [-2.529, 1.457, 11.881], [-5.085, 4.361, 14.257], [-3.302, 0.371, 14.477], [-0.953, -0.082, 15.322], [-4.667, 2.056, 15.335], [-2.966, 3.795, 15.375], [-5.276, -0.502, 15.455], [-6.926, 1.243, 16.33], [-2.521, 1.561, 16.394], [-3.158, -0.941, 16.479], [-6.274, 3.825, 16.501], [-4.694, 0.661, 17.533], [-6.51, -1.115, 17.547], [-4.03, 3.24, 17.608], [-2.088, 5.131, 17.616], [-5.64, 4.947, 18.628], [-6.29, 2.464, 18.683], [-2.449, 0.272, 18.74], [-1.778, 2.856, 18.754], [-1.442, 6.25, 19.748], [-3.257, 4.45, 19.846], [-5.826, 0.125, 19.86], [-3.906, 1.992, 19.964], [-1.148, 3.982, 20.878], [-1.797, 1.525, 20.997], [-5.522, 3.67, 20.983], [-3.612, -0.276, 21.095], [-3.276, 3.119, 22.088], [-5.058, 1.33, 22.16], [-2.604, 5.703, 22.106], [-5.708, -1.152, 22.217], [-2.966, 0.843, 23.228], [-4.838, 4.91, 23.3], [-1.024, 2.736, 23.239], [-6.653, 3.135, 23.314]]}}], "notes_on_the_results": {"notes": ["at electron barriers under 0.36 eV the Fermi level is inside r²SCAN's own conduction band, whose electrons may hold the barrier up", "the search could add or remove atoms at the chemical potentials given, as if from a reservoir, and the interface energy includes what that gained; had the two crystals been their only source, with pure elements left over, the same cells would give −3.03 J/m², or less if those elements reacted in turn"]}, "run_times": ["structure search with the learned potential PET-MAD, 3 runs (106 to 220 atoms): 641 to 1,084 s each on 16 vCPUs (Intel Xeon).", "r²SCAN relaxation in our DFT code, 2 runs (107 to 220 atoms): 373 to 764 s each on 16 vCPUs (AMD EPYC).", "r²SCAN single point in our DFT code, 2 runs (107 to 220 atoms): 214 to 1,515 s each on 16 vCPUs (AMD EPYC, Intel Xeon)."]}